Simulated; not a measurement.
{"formula": "Zr4RhIr", "space_group": "I422", "property": "optical response and colour of a metal", "method": {"name": "r²SCAN", "program": "dft", "known_error": "In our tests on 21 metals, its reflectance near 633 nm missed the measured one by 4 percentage points in the median, but by 19 to 28 in copper, TiN and AuAl₂, and in an earlier test by 38 in VN."}, "notes": ["The spectrum is that of independent particles, without local fields or spin–orbit coupling. The free electrons' damping isn't calculated, but taken as 0.1 eV. The transitions between bands are smeared by 0.1 eV, and their lifetimes, which would smooth peaks and dips, are left out.", "A reflectance is a flat surface's at normal incidence, and the colour is that of its mirror reflection in daylight. They and ε are means over polarisations. The film is free-standing and has that mean ε, and the sunlight is AM1.5G. The sphere is far smaller than the wavelength, and a value for a range is a mean over photon energy. The dip is the lowest clear local minimum from 390 to 750 nm, and its place is only rough.", "The lowest plasmon is taken as the first energy at which ε₁ rises through zero with an ε₂ under 2, or under 5 if that zero is sharp. The strongest peak of energy loss can lie far higher. Over 8 eV ε₁ often grazes zero, so the plasmon can be many eV wide, and another zero could have counted. Its energy hasn't been tested against measurement."], "structure": {"cell": {"a": 6.491, "c": 5.742}, "sites": [["Zr", "8j", 0.1714, 0.6714, 0.25], ["Rh", "2a", 0, 0, 0], ["Ir", "2b", 0, 0, 0.5]], "relaxed_in": "r²SCAN", "starting_structure": "a calculated one from the Alexandria database"}, "values": {"unscreened_plasma_energy_of_free_electrons_eV": 3.36, "least_unscreened_plasma_energy_over_polarisations_eV": 3.3, "polarisation_of_plasmon_and_onset": "none, as they are those of the mean ε", "lowest_plasmon_eV": 15.43, "interband_onset_eV": null, "reflectance_percent": {"450 nm": 50, "550 nm": 58, "633 nm": 55, "650 nm": 54}, "permittivity_at_633_nm": {"ε1": 2.8, "ε2": 25}, "dip_in_reflectance": {"wavelength_nm": 690, "reflectance_percent": 53}, "interband_ε2": {"0.5 eV": 87, "0.75 eV": 69, "1 eV": 41, "1.25 eV": 37, "1.5 eV": 26, "2 eV": 25, "3 eV": 14, "5 eV": 11}, "colour_CIELAB": {"L*": 80, "a*": -4, "b*": 5, "C*": 6}, "sunlight_absorbed_by_an_opaque_piece_percent": 40, "daylight_through_a_10_nm_film_percent": 19, "width_of_hyperbolic_range_eV": 0.0, "absorption_of_a_small_sphere_in_water_um2_per_um3": {"400 to 700 nm": 14, "700 to 1350 nm": 4.9}, "mean_interband_ε2_from_800_to_2500_nm": 50}, "ground_state": {"method": "r²SCAN", "program": "dft", "energy_above_hull_meV_per_atom": 18, "magnetic_order": "none"}, "notes_on_the_results": {"notes": ["The free electrons' plasma energy is 3.36 eV (3.3 across c and 3.5 along c). The mean ε₁ first rises through zero at 1.73 eV, but with an ε₂ of 21 that is too damped to count as a plasmon. The lowest zero that is sharp, or has little loss, is the plasmon at 15.43 eV.", "The mean ε₂ of the transitions between bands is already over 1 at 0.3 eV, the lowest energy that is looked at, so no onset is given. A clear window, in which it stays under 1 just above the plasmon, is looked for only where the plasmon lies under 5 eV.", "At 633 nm, depending on the polarisation, it reflects 57% across c and 53% along c, a contrast of 4 points.", "The absorption of a small sphere of it in water has no strong, clear peak between 0.5 and 5 eV, but rises to 49 μm² per μm³ by 5 eV. The sphere's plasmon needs ε₁ near −3.5 and a small ε₂.", "From 0.74 eV to 1.20 eV, ε₁ is negative for one polarisation and positive for another, and that is the widest of several such stretches. But to count as hyperbolic it has to be larger in size than ε₂ in both, and no such range is 0.05 eV wide. Within that stretch it comes nearest at 1.08 eV, where ε is −13 + 40i across c and 5.8 + 38i along c."]}, "run_times": {"this_property": ["r²SCAN single point with independent-particle optics (6 atoms, 8×8×8 k-mesh, 109 bands, k·p interpolation between the k-points): 69 s on 4 vCPUs (AMD EPYC)."]}}